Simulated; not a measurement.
{"formula": "Li4FeH6", "space_group": "R-3c", "property": "electric field gradients and quadrupole couplings", "method": {"name": "r²SCAN", "program": "dft", "known_error": "In our tests on 74 crystals, 83 quadrupole couplings of various elements lay typically 10% from the measured ones, and within 25% four times in five, though small ones can be far off."}, "notes": ["The gradients are for atoms at rest. Vzz is the tensor's principal value of largest size. A coupling is the size of eQVzz/h, for the isotope's tabulated quadrupole moment Q (Stone, IAEA, INDC(NDS)-0833, 2021). A site's number counts its element's sites in the structure's order.", "Our tests had no ²H.", "The remaining notes are on the crystal's structure and ground state.", "The gap in r²SCAN is typically 20 to 30% too narrow, by our tests."], "structure": {"cell": {"a": 7.836, "c": 9.512}, "sites": [["Li", "6a", 0, 0, 0.25], ["Li", "18e", 0.3857, 0, 0.25], ["Fe", "6b", 0, 0, 0], ["H", "36f", 0.0371, 0.1822, 0.4027]], "relaxed_in": "r²SCAN", "starting_structure": "a guess, made by putting other elements into another crystal's structure, and relaxing or resizing it with learned potentials"}, "values": {"sites": {"Li1": {"Vzz_1e21_V_per_m2": -0.34, "asymmetry": 0.0, "Vzz_axis": "along c", "isotope": "7Li", "quadrupole_coupling_size_MHz": 0.333, "highest_NQR_line_MHz": 0.167}, "Li2": {"Vzz_1e21_V_per_m2": -0.28, "asymmetry": 0.22, "Vzz_axis": "at 26° to the line to its nearest atom, an H", "isotope": "7Li", "quadrupole_coupling_size_MHz": 0.266, "highest_NQR_line_MHz": 0.134}, "Fe": {"Vzz_1e21_V_per_m2": 1.19, "asymmetry": 0.0}, "H": {"Vzz_1e21_V_per_m2": 0.85, "asymmetry": 0.14, "isotope": "2H", "quadrupole_coupling_size_MHz": 0.059, "highest_NQR_line_MHz": 0.046}}}, "ground_state": {"method": "r²SCAN", "program": "dft", "energy_above_hull_meV_per_atom": 0, "magnetic_order": "none"}, "run_times": {"this_property": ["r²SCAN single point with electric field gradients (22 atoms, 256 k-points): 17 s on 4 vCPUs (Intel Xeon)."]}}